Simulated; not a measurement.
{"formula": "SmZrF7", "space_group": "P2_1", "property": "lattice thermal conductivity", "of": {"temperature_K": 600}, "method": {"name": "the phonons' Boltzmann equation with three-phonon, four-phonon and isotope scattering, and wave-like tunnelling between branches, on forces from r²SCAN", "program": "Our DFT code, phono3py 4.13 and FourPhonon 1.3, with our own scripts for the force constants", "known_error": "In our tests near 300 K, some in PBEsol, crystals that were too anharmonic for this method or had imaginary modes came out at 0.3 to 4 times the measured value."}, "notes": ["An element's sites are numbered in the order in which the structure lists them.", "Wavevectors q are in the reciprocal axes of the conventional cell.", "Our tests of these vibrations against measurement had no crystal with a partly filled 4f shell in the core.", "The remaining notes are on the crystal's structure and ground state.", "Sm is calculated as trivalent, with its 4f electrons held in the core, so their moment and levels are left out. Its PAW file is pslibrary's, regenerated with an added f projector that was set by agreement with VASP.", "Sm's empty 4f level may really lie below the conduction band, and narrow the gap.", "The gap in r²SCAN is usually too narrow, unless a real 4f level lies inside it."], "caution": "Some of these results are doubtful; see the notes after them.", "values": {"conductivity_W_per_m_K": null}, "structure": {"cell": {"a": 6.164, "b": 5.81, "c": 8.331, "beta": 102.7}, "sites": [["Sm", "2a", 0.155, 0, 0.1873], ["Zr", "2a", 0.3128, 0.9908, 0.7249], ["F", "2a", 0.0666, 0.2231, 0.711], ["F", "2a", 0.0526, 0.3098, 0.0247], ["F", "2a", 0.1014, 0.7215, 0.7088], ["F", "2a", 0.2637, -0.0015, 0.4786], ["F", "2a", 0.3579, 0.9856, 0.9715], ["F", "2a", 0.4484, 0.2519, 0.2676], ["F", "2a", 0.4418, 0.728, 0.2551]], "relaxed_in": "r²SCAN", "starting_structure": "a measured one from the Crystallography Open Database"}, "ground_state": {"method": "r²SCAN", "program": "our DFT code", "energy_above_hull_meV_per_atom": 27, "magnetic_order_without_4f_moments": "none"}, "notes_on_the_results": {"notes": ["The conductivity isn't settled, since at 600 K the calculated widths of its phonons are on average 18.8% of their frequencies, counting none as over 100%, and we trust this perturbation theory only up to 8%. Without four-phonon scattering, whose calculated rates are unsure once they are so high, the mean width would be 9.7%. The fitted force constants give no imaginary phonon.", "The solution itself came to 0.82 W/(m K), as a mean over directions. That and the figures below may be far off, and count as no values. In our tests, crystals that were too anharmonic mostly came out at 0.4 to 0.9 times their measured conductivities, but CuI at 4 times. The force constants were fitted to the forces in 142 randomly displaced supercells, with Born charges found by perturbation theory in our DFT code with r²SCAN.", "By direction, the solution came to 0.82 W/(m K) along a, 0.85 along b and 0.79 along c, and its principal values are 0.76, 0.84 and 0.85. The lowest lies 25° from the normal to a and b.", "The heat capacity is 2.45 MJ/(m³ K). In displacements as large as classical thermal motion's, the cubic forces are 27% of the harmonic ones. The strongest bonds set that figure, which says little of a loosely held atom. Over all the modes, most of which carry little heat, the phonons' widths are on average 18.8% of their frequencies, and would be 9.7% without four-phonon scattering. Four-phonon collisions make 48% of the scattering of those that carry the heat.", "Half of the heat is carried by phonons below 63 cm⁻¹, and nine tenths below 230, in a spectrum that reaches 632 and whose widest gap runs from 301 to 413. Half is carried by free paths of over 0.54 nm, in modes that hold 2.9% of the heat capacity. Half is carried by phonons that are faster than 1.9 km/s, and half by those that live longer than 0.30 ps. These medians follow whichever modes still carry the heat, so more scattering can raise them.", "By frequency, in steps of 50 cm⁻¹ from zero, the shares of the heat are 37, 34, 10, 6, 7 and 3%, with 4% above 300. By branch, counted from the lowest at each wavevector, the first 6 carry 22, 13, 7, 7, 10 and 4%, and the other 48 together 37%.", "These are the 8 modes with the largest shares of the heat on this mesh of 315 wavevectors, each with its number of equivalent wavevectors, its frequency, speed and lifetime, and their joint share: branch 2 at q = (0, 0, 1/5), ×2, 18 cm⁻¹, 2.0 km/s, 5.2 ps, 2.2%; branch 2 at q = (0, 1/9, 1/5), ×4, 33 cm⁻¹, 4.0 km/s, 0.77 ps, 2.0%; branch 1 at q = (1/7, 1/9, 0), ×4, 17 cm⁻¹, 3.6 km/s, 0.89 ps, 1.9%; branch 1 at q = (0, 1/9, 0), ×2, 15 cm⁻¹, 2.4 km/s, 3.8 ps, 1.6%; branch 5 at q = (0, 1/9, 1/5), ×4, 47 cm⁻¹, 3.8 km/s, 0.66 ps, 1.5%; branch 1 at q = (0, 1/9, 1/5), ×4, 27 cm⁻¹, 3.5 km/s, 0.73 ps, 1.5%; branch 1 at q = (1/7, 1/9, −1/5), ×4, 22 cm⁻¹, 2.3 km/s, 1.8 ps, 1.5%; branch 3 at q = (0, 1/9, 0), ×2, 27 cm⁻¹, 4.1 km/s, 1.2 ps, 1.4%. The modes nearest Γ also stand for the longer waves that the mesh misses, so their shares, and those of the lowest frequencies, depend on the mesh. The four-phonon rates are sampled at random, so the lifetime and share of a mode that is scattered mostly that way can be far off.", "It would be 34% higher without four-phonon scattering, the same with one isotope of each element, and the same by relaxation times, which treat every collision as resisting the flow. Tunnelling between modes gives 78% of it, or 0.63 W/(m K), which is left out of the shares of the heat above. In grains of 100 nm, whose walls scatter every phonon, it is 0.81 W/(m K), or 99% as much. That includes 0.63 W/(m K) of tunnelling, which was calculated again with the walls' scattering added to the modes' widths. Of the heat in those grains, tunnelling aside, half is carried below 65 cm⁻¹ and nine tenths below 231, and the lowest three branches carry 41%. With tunnelling, the conductivity within such a grain is 0.82 W/(m K) along a, 0.84 along b and 0.79 along c. Tunnelling isn't calculated again for the mean values without four-phonon scattering and with one isotope of each element, but is held at 0.63 W/(m K).", "By the fitted force constants, the lowest optical mode at Γ is 32 cm⁻¹, with 98% of its kinetic energy on F (25% on F1 and 24% on F3); and the lowest mode of the waves that double the cell, at q = (0, 0, 1/2), is 25 cm⁻¹, with 82% of its kinetic energy on F (25% on F1 and 24% on F7). Under 40 cm⁻¹ the fit can be off by tens of cm⁻¹, and can hide a weak instability. A mode can be low because its atoms are heavy, so these shares needn't show which atom is held most loosely.", "At 600 K its phonons are strongly damped. Heat then also shifts their frequencies, which is left out, and can change the value by a third or more. The 4f levels of Sm, which scatter phonons and hold heat in a real crystal, are left out.", "A separate calculation of its harmonic spectrum, by frozen waves, found no imaginary mode at its own wavevectors.", "The remaining notes are on the crystal's structure and ground state.", "Another structure of this formula, one from the Materials Project in space group P2_1/c, lies 5 meV per atom below the crystal."]}, "run_times": {"this_property": ["Drawing of randomly displaced supercells: 2 s on 4 vCPUs (AMD EPYC).", "Our DFT code, r²SCAN single point, 130 runs: from 8 s (90 atoms, 2 k-points) to 24 s (90 atoms, 6 k-points) on 16 vCPUs (AMD EPYC), summing to 28 min.", "Our DFT code, r²SCAN single point, 16 runs (54 atoms, 4 k-points): 17 to 23 s each on 4 vCPUs (AMD EPYC), summing to 5.5 min.", "Our DFT code, r²SCAN DFPT permittivity and Born charges with their ground state (18 atoms, 36 k-points): 92 s on 16 vCPUs (AMD EPYC).", "phono3py and FourPhonon, phonon Boltzmann transport with three-phonon scattering and randomly sampled four-phonon processes, after a fit of force constants to given forces (18 atoms, 315 three-phonon q-points): 11 min on 16 vCPUs (AMD EPYC).", "Together these used 11 vCPU-hours."]}}